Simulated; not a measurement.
{"formula": "TlMnScSe3", "space_group": "Cmcm", "property": "band gap", "method": {"name": "HSE06, without phonons or spin–orbit coupling, but for the values that name the coupling", "program": "dft", "known_error": "In our tests on 44 magnetic insulators of 3d metals, HSE06 missed the measured gap, mostly an edge of absorption, by 0.7 eV on average, and was usually too wide."}, "notes": ["Whether the gap is direct is judged in the zone of the magnetic cell, which is twice as large as the crystal's primitive cell and folds its bands.", "That is with the moments along c, and is only an estimate, since a magnet's band edges may be other states in the two methods.", "The remaining notes are on the crystal's structure and ground state.", "r²SCAN+rVV10 can choose the wrong magnetic order, or give one to a crystal that really has none."], "structure": {"cell": {"a": 3.945, "b": 14.312, "c": 10.529}, "sites": [["Tl", "4c", 0, 0.2554, 0.25], ["Mn", "4c", 0, 0.5472, 0.25], ["Sc", "4a", 0, 0, 0], ["Se", "4c", 0, 0.9397, 0.25], ["Se", "8f", 0, 0.3718, 0.5446]], "relaxed_in": "r²SCAN+rVV10", "starting_structure": "a calculated one from the Alexandria database"}, "values": {"band_gap_eV": 2.12, "gap_type": "indirect", "least_direct_gap_eV": 2.22, "band_gap_with_spin_orbit_eV": 2.08}, "ground_state": {"method": "r²SCAN+rVV10", "program": "dft", "energy_above_hull_meV_per_atom": 30, "band_gap_eV": 1.47, "band_gap_with_spin_orbit_eV": 1.43, "magnetic_order": "antiferromagnetic"}, "notes_on_the_results": {"notes": ["The gap with spin–orbit coupling is HSE06's, less the 0.04 eV that the coupling takes from the gap in r²SCAN+rVV10 on this structure."]}, "run_times": {"this_property": ["HSE06 single point with band energies (24 atoms, 12 k-points, bands at 10 k-points, spin-polarised): 3.3 min on 32 vCPUs (Intel Xeon)."]}}